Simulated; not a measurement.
{"formula": "C8H12N2O3", "space_group": "P-1", "property": "relaxed structure and formation energy", "method": {"name": "r²SCAN+rVV10", "program": "dft", "known_error": "On molecular and organic crystals with hydrogen in our tests, none with a Hubbard U, it put 14 formation energies 0.1 eV per atom below their measured enthalpies, and made volumes 5% too small, on average. Its competing phases and elements may have used any of our builds. Put on one zero, their energies agreed within 0.13 meV per atom in nine of ten, but about one magnetic run in fifty ended in another state."}, "notes": ["The hull is built from a list of measured and predicted phases of these elements, in the same method. Most of those were relaxed by a learned potential and then loosely by DFT, which in a few left the potential's cell as it was.", "The formation energy leaves out zero-point energy, which matters with so much hydrogen, and in our tests those of compounds rich in N–H bonds lay 0.06 to 0.19 eV per atom below their measured enthalpies.", "The cohesive energy is relative to free atoms, and not to free molecules.", "An organic compound can lie far above the hull and still keep, since its bonds change only over high barriers.", "The groups are judged by their atoms' distances, and leave out bonds to metals.", "A label such as C1 counts that element's sites, in the structure's order.", "The formation energy is relative to graphite, H₂ molecules, O₂ molecules and N₂ molecules.", "Our list of phases has no other structure of this formula, so none was compared.", "In a crystal of molecules, the gap in r²SCAN+rVV10 was typically 35 to 45% narrower than by G₀W₀ in our tests."], "structure": {"cell": {"a": 6.789, "b": 7.317, "c": 9.079, "alpha": 97.39, "beta": 93.5, "gamma": 109.06}, "sites": [["C", "2i", 0.1579, 0.2666, 0.0463], ["C", "2i", 0.1972, 0.4411, 0.1414], ["C", "2i", 0.1909, 0.2679, 0.8972], ["C", "2i", 0.2832, 0.8506, 0.3081], ["C", "2i", 0.2723, 0.6164, 0.0858], ["C", "2i", 0.2616, 0.4431, 0.8421], ["C", "2i", 0.3242, 0.0633, 0.3576], ["C", "2i", 0.2928, 0.4536, 0.6827], ["H", "2i", 0.101, 0.1304, 0.0903], ["H", "2i", 0.1633, 0.8192, 0.5703], ["H", "2i", 0.1705, 0.4447, 0.2574], ["H", "2i", 0.1633, 0.1344, 0.8193], ["H", "2i", 0.1726, 0.087, 0.3552], ["H", "2i", 0.2142, 0.8311, 0.7416], ["H", "2i", 0.1992, 0.5312, 0.6336], ["H", "2i", 0.2449, 0.3053, 0.6214], ["H", "2i", 0.3965, 0.1038, 0.4728], ["H", "2i", 0.3797, 0.91, 0.1017], ["H", "2i", 0.4226, 0.1539, 0.2861], ["H", "2i", 0.4567, 0.5304, 0.6697], ["O", "2i", 0.1352, 0.8735, 0.6675], ["O", "2i", 0.2151, 0.7263, 0.3885], ["O", "2i", 0.3705, 0.7833, 0.8888], ["N", "2i", 0.3029, 0.615, 0.9373], ["N", "2i", 0.3213, 0.8022, 0.1642]], "relaxed_in": "r²SCAN+rVV10", "before_relaxation": {"source": "a measured one from the Crystallography Open Database", "space_group": "P-1", "cell": {"a": 7.128, "b": 7.886, "c": 8.994, "alpha": 100.14, "beta": 91.49, "gamma": 110.97}, "sites": [["C", "2i", 0.1677, 0.2955, 0.0274], ["C", "2i", 0.1975, 0.4583, 0.128], ["C", "2i", 0.2099, 0.298, 0.8793], ["C", "2i", 0.2702, 0.8452, 0.3067], ["C", "2i", 0.272, 0.6238, 0.0775], ["C", "2i", 0.2808, 0.4624, 0.8291], ["C", "2i", 0.3099, 0.0459, 0.3614], ["C", "2i", 0.3251, 0.4764, 0.67], ["H", "2i", 0.117, 0.181, 0.062], ["H", "2i", 0.128, 0.81, 0.598], ["H", "2i", 0.166, 0.462, 0.23], ["H", "2i", 0.19, 0.189, 0.805], ["H", "2i", 0.196, 0.075, 0.347], ["H", "2i", 0.197, 0.839, 0.753], ["H", "2i", 0.248, 0.541, 0.629], ["H", "2i", 0.285, 0.358, 0.614], ["H", "2i", 0.362, 0.079, 0.465], ["H", "2i", 0.364, 0.89, 0.108], ["H", "2i", 0.403, 0.119, 0.309], ["H", "2i", 0.461, 0.554, 0.664], ["O", "2i", 0.123, 0.8634, 0.6887], ["O", "2i", 0.2021, 0.7298, 0.3847], ["O", "2i", 0.3817, 0.7851, 0.8854], ["N", "2i", 0.3121, 0.6236, 0.9295], ["N", "2i", 0.3127, 0.8004, 0.1609]]}}, "values": {"formation_energy_eV_per_atom": -0.306, "energy_above_hull_meV_per_atom": 200, "cohesive_energy_eV_per_atom": 4.62, "band_gap_eV": 3.26, "gap_is_direct": false, "least_direct_gap_eV": 3.38, "density_g_per_cm3": 1.46, "volume_Å3_per_atom": 8.4, "magnetic_order": "none", "covalent_groups_of_non_metals_per_formula_unit": {"C8H10N2O2": 1, "H2O": 1}, "dimensions_of_bonding": 0, "is_polar": false, "nearest_neighbours_Å": {"H–O": 0.98, "H–N": 1.02, "C–H": 1.08, "C–O": 1.23, "O–N": 1.31, "C–N": 1.37}, "neighbours": {"C1, C2 and C3": "1 H at 1.08 Å and 2 C at 1.38 to 1.39 Å (C–C–C 119 to 120°)", "C4": "1 O at 1.23 Å, 1 N at 1.37 Å and 1 C at 1.49 Å", "C5": "2 N at 1.38 Å and 1 C at 1.39 Å", "C6": "1 N at 1.37 Å and 2 C at 1.38 and 1.48 Å", "C7 and C8": "3 H at 1.09 to 1.10 Å and 1 C at 1.48 to 1.49 Å", "H1, H3, H4, H5, H7, H8, H9, H11 and H12": "1 C at 1.08 to 1.10 Å", "H2 and H6": "1 O at 0.98 Å, facing 1 O at 1.80 Å (O–H···O 173 to 178°)", "H10": "1 N at 1.02 Å, facing 1 O at 2.32 Å (N–H···O 143°)", "O1": "2 H at 0.98 Å (106° apart)", "O2": "1 C at 1.23 Å", "O3": "1 N at 1.31 Å", "N1": "1 O at 1.31 Å and 2 C at 1.37 and 1.38 Å", "N2": "1 H at 1.02 Å and 2 C at 1.37 and 1.38 Å (C–N–C 127°)"}, "lowest_mixture_of_other_formulas": [{"formula": "NH3·H2O", "space_group": "Pbca", "share_of_atoms": 0.56, "formation_energy_eV_per_atom": -0.675}, {"formula": "C", "share_of_atoms": 0.32}, {"formula": "H2O", "space_group": "R-3", "share_of_atoms": 0.12, "formation_energy_eV_per_atom": -1.067, "structure_is_from": "the Materials Project"}], "energy_above_that_mixture_meV_per_atom": 200}, "measured": ["Measured at an unlisted temperature: a = 7.128 Å, b = 7.886 Å, c = 8.994 Å, α = 100.14°, β = 91.49° and γ = 110.97° (Acta Crystallographica C, 1999; COD 2008367). The relaxed volume is 9.2% smaller. In the measured cell, the relaxed fractional coordinates put the farthest atom 0.49 Å from its measured place."], "notes_on_the_results": {"notes": ["DFT reaches this structure both by itself and after a learned potential has taken the relaxation's first steps. No distortion of lower symmetry was looked for, except any that an order of spins or orbitals brings, so the crystal may be unstable against one.", "Its volume ends 9% smaller and its cell's b ends 7% shorter than in the measured structure from which it began. The calculation leaves out thermal and zero-point expansion.", "The strongest bonds, judged by their lengths, form separate C₈H₁₀O₂N₂ and H₂O groups, and the shortest contact between those is H–O at 1.80 Å. Between atoms other than H it is O–O at 2.77 Å.", "No moments survive from a start with parallel spins.", "The band gap is indirect, from the zone-boundary point k = (0, 0.5, 0) to the zone-boundary point k = (0.5, −0.5, 0.5). The least direct gap lies at a point near k = (0.2, 0.38, 0.07). Here k is in the reciprocal axes of the conventional cell."]}, "run_times": {"relaxation_and_ground_state": ["The learned potential PET-MAD, first guess at the structure, which DFT may not use (50 atoms): 27 s on 4 vCPUs (AMD EPYC).", "r²SCAN+rVV10 single point, 2 runs (50 atoms, 24 k-points, spin-polarised): 12 to 13 s each on 16 vCPUs (AMD EPYC).", "r²SCAN+rVV10 relaxation, 5 runs (50 atoms): from 11 s (30 k-points, 2 steps) to 32 s (24 k-points, 15 steps) on 16 vCPUs (AMD EPYC), summing to 96 s.", "r²SCAN+rVV10 single point with band energies, 3 runs (50 atoms, 30 k-points): from 9 s (bands at 15 k-points) to 18 s (bands at 113 k-points) on 16 vCPUs (AMD EPYC), summing to 39 s.", "Together these used 44 vCPU-minutes."]}}